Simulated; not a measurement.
{"formula": "CoPdO4", "space_group": "P2_1/c", "property": "electric field gradients and quadrupole couplings", "method": {"name": "r²SCAN+U (U = 2.3 eV on Co)", "program": "dft", "known_error": "In our tests on 74 crystals, none a known magnet or with a U, 83 quadrupole couplings lay typically 10% from the measured ones, but small ones can be far off, and in four salts with nearly degenerate d orbitals Fe's Mössbauer splittings were mostly 1.6 to 3 times too large."}, "notes": ["The gradients are for atoms at rest. Vzz is the tensor's principal value of largest size. A coupling is the size of eQVzz/h, for the isotope's tabulated quadrupole moment Q (Stone, IAEA, INDC(NDS)-0833, 2021). A site's number counts its element's sites in the structure's order.", "The gradients are those of the magnetic state, whose order, uneven filling of the orbitals or slight distortion can give a site a gradient or an asymmetry that the structure's symmetry forbids. Where it makes a site's atoms differ, the largest is given. An NQR line leaves out the hyperfine field of that order, which would split it.", "The remaining notes are on the crystal's structure and ground state.", "r²SCAN+U can choose the wrong magnetic order, or give one to a crystal that really has none."], "caution": "Some of these results are doubtful; see the notes after them.", "structure": {"cell": {"a": 5.177, "b": 4.516, "c": 5.174, "beta": 110.26}, "sites": [["Co", "2a", 0, 0, 0], ["Pd", "2d", 0.5, 0, 0.5], ["O", "4e", 0.1219, 0.1669, 0.3561], ["O", "4e", 0.3578, 0.6446, 0.6201]], "relaxed_in": "r²SCAN+U (U = 2.3 eV on Co)", "starting_structure": "a calculated one from the Alexandria database"}, "values": {"sites": {"Co": {"Vzz_1e21_V_per_m2": -5.23, "asymmetry": 0.08, "Vzz_axis": "towards a neighbouring O", "isotope": "59Co", "quadrupole_coupling_size_MHz": 53.1, "highest_NQR_line_MHz": 11.4}, "Pd": {"Vzz_1e21_V_per_m2": null}, "O1": {"Vzz_1e21_V_per_m2": -8.79, "asymmetry": 0.54, "isotope": "17O", "quadrupole_coupling_size_MHz": 5.44, "highest_NQR_line_MHz": 1.55}, "O2": {"Vzz_1e21_V_per_m2": -13.7, "asymmetry": 0.45, "isotope": "17O", "quadrupole_coupling_size_MHz": 8.46, "highest_NQR_line_MHz": 2.45}}}, "ground_state": {"method": "r²SCAN+U", "program": "dft", "energy_above_hull_meV_per_atom": 99, "magnetic_order": "ferromagnetic"}, "notes_on_the_results": {"notes": ["In 10²¹ V/m², Vzz comes out as +3.83 (asymmetry 0.19) at Pd. That isn't given as a value, since it's what is left of large parts that cancel, on which our codes have disagreed.", "Among the atoms of Co, Vzz lies along 2 different directions.", "By Löwdin's projections, Co's d orbitals hold 7.17 electrons, and dxy + dx²−y² − (dxz + dyz)/2 − dz² is −0.10, with z along the axis of Vzz. These counts move charge from anions to cations, so they compare only between sites with like neighbours, and to about 0.03 electron. A positive imbalance makes Vzz more positive, but uneven p orbitals, which aren't counted, often outweigh it.", "At O1 and O2, a coarser mesh of k-points may change the gradient by up to a quarter, or by 0.04 × 10²¹ V/m² where it is small.", "The remaining notes are on the crystal's structure and ground state.", "The electrons with a U may settle in several states, and this is the lowest that a search found in this cell.", "The crystal comes out as a metal with its U, which suits insulators: a U favours moments, and an order of charges or orbitals that would open a gap can be missed."]}, "run_times": {"this_property": ["r²SCAN+U single point with electric field gradients, 2 runs (12 atoms, spin-polarised): 91 s (810 k-points) and 2.6 min (1,728 k-points) on 16 vCPUs (Intel Xeon).", "r²SCAN+U single point (12 atoms, 768 k-points, spin-polarised): 55 s on 16 vCPUs (AMD EPYC).", "Together these used 81 vCPU-minutes."]}}